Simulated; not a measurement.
{"formula": "Hf3Fe4Al", "space_group": "P4/mmm", "property": "orbital make-up of the electronic states", "method": {"name": "r²SCAN, with Löwdin's projections of the states", "program": "our DFT code", "known_error": "In our tests on 61 crystals, our DFT code and VASP agreed within 0.05 eV on a centre and 1 point on a share nine times in ten, but another choice of orbitals often changes a share by 10 to 60% of itself, and typically moves a centre by 0.1 eV, or by 0.3 for an early metal's d and 0.7 for a metal's p."}, "notes": ["Our DFT code projects the states on free atoms' orbitals, made orthogonal by Löwdin's method, and our own script averages over energy, so counts and shares are approximate.", "A shell's centre is the mean energy of the middle 80% of its filled states, over all its element's atoms, and its marks are the means around their 10% and 90% points. Its count includes its share of the bonds, so a formally empty shell has one too.", "Energies are from the Fermi level, and states are counted down to −12 eV, or −17 for Hf 5d and Al 3p. A shell may have gaps between its marks, so its centre is a mean and needn't be a level. Weight in a distant band can pull a mark far out, and the centre too.", "Densities of states are of both spins, and are converged to about 5%, except beside narrow peaks and in dips. Those at the Fermi level are averaged over about 0.1 eV, so beside a steep edge they take in its tail.", "The rest of the states lies in shells that aren't named, such as most elements' outer s, or in no orbital, as between the atoms. Most metals' empty p shells aren't projected on, so their neighbours' counts and shares take in part of that weight.", "These states are calculated without spin–orbit coupling, which would split Hf 5d.", "The remaining notes are on the crystal's structure and ground state.", "r²SCAN puts the magnetic metals Cr, Fe and Co too low in energy beside many of their compounds, so one that has been made can seem unstable, most of all where that element is among its competing phases.", "r²SCAN can give a metal moments that are too large, or that the real one lacks, and can choose the wrong order."], "structure": {"cell": {"a": 3.167, "c": 11.936}, "sites": [["Hf", "1a", 0, 0, 0], ["Hf", "2g", 0, 0, 0.2592], ["Fe", "2h", 0.5, 0.5, 0.1312], ["Fe", "2h", 0.5, 0.5, 0.3994], ["Al", "1b", 0, 0, 0.5]], "relaxed_in": "r²SCAN", "starting_structure": "a calculated one from the Alexandria database"}, "values": {"filled_shells": {"Hf 5d": {"electrons_per_atom": 3.2, "centre_eV": -2.37, "lower_mark_eV": -4.2, "upper_mark_eV": -0.9}, "Fe 3d": {"electrons_per_atom": 6.9, "centre_eV": -1.95, "lower_mark_eV": -3.6, "upper_mark_eV": -0.7}, "Al 3p": {"electrons_per_atom": 2.4, "centre_eV": -3.76, "lower_mark_eV": -6.9, "upper_mark_eV": -1.0}}, "states_at_the_fermi_level_per_eV_per_atom": 0.32, "mean_states_per_eV_per_atom_in_ranges_from_the_fermi_level": {"−1.5 to 0 eV": 1.23, "−0.3 to 0 eV": 0.31, "0 to 0.3 eV": 0.45, "0 to 1.5 eV": 0.67}, "shares_at_the_fermi_level_percent": {"Fe 3d": 42, "Hf 5d": 28, "Al 3p": 8, "the rest": 21}, "states_at_the_fermi_level_per_eV_per_atom_of_its_element": {"Hf 5d": 0.23, "Fe 3d": 0.27, "Al 3p": 0.21}}, "ground_state": {"method": "r²SCAN", "program": "our DFT code", "energy_above_hull_meV_per_atom": 168, "magnetic_order": "antiferromagnetic"}, "notes_on_the_results": {"notes": ["Within 1.5 eV of the Fermi level the density of states, per eV and atom and averaged over about 0.1 eV, is highest (2.20) at −1.30 eV. It stays above half of that from −2.28 to −0.68 eV, which reaches beyond those 1.5 eV. Within 1.5 eV of the Fermi level it is lowest (0.28) at −0.10 eV."]}, "run_times": {"this_property": ["Our DFT code, r²SCAN single point with density of states (16 atoms, 363 k-points, 1,323-point k-mesh for the density of states, spin-polarised): 53 s on 16 vCPUs (AMD EPYC)."]}}